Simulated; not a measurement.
{"film": "amorphous InGaZnO₄ (cooled at 270 K/ps)", "defect": "one H in an oxygen vacancy", "method": "Plane-wave PAW DFT in VASP 6.6.1, with the potentials In_d, Ga_d_GW, Zn, O and H, at 450 eV, in a periodic amorphous cell of about 72 metal atoms, made self-consistent at the one k-point (¼, ¼, ¼). Each run begins with a rough one in PBEsol, which in a charged cell gives a BRMIX warning, as it starts from neutral atoms. Every run is a single point at a structure that r²SCAN relaxed in our DFT code, in a cell that a learned potential had quenched. A defect's structure is a minimum from a search about one site. It needn't be the lowest there, nor its charge the stable one. The cell has one defect for about 100 O, and a uniform background cancels any charge. Its O are matched to the perfect film's by the least movement, which also names any vacant site, and a distance from the defect is from the nearest of that site and its H. r²SCAN and LAK are meta-GGAs, and HSE06 is a screened hybrid. A hyperfine coupling, as ESR or ENDOR sees it, is between the cell's one unpaired electron and a nucleus, with the atoms at rest, scalar relativity and no spin–orbit coupling. It has an isotropic (Fermi contact) part and a dipolar one, and its principal values include both. The core's polarisation is included for O, and left out for the metals. The nuclear g-factors are 5.586 for ¹H, −0.758 for ¹⁷O, 1.231 for ¹¹⁵In, 1.344 for ⁶⁹Ga and 0.350 for ⁶⁷Zn, from PySCF's table. An atom's spin is that within its own sphere, so the atoms' spins add up to less than one, and H's small sphere holds only about 37% of a neutral H atom's. The spread is the share of the atoms over which the spin lies, by the participation ratio of their spins' sizes. The pattern's standard deviation is that in field of all the ESR lines together, resolved splittings included, from the couplings of all the cell's In, Ga and H, taken as those isotopes, over all directions, at a g of 2 and in a much greater field. It isn't one line's width, and where one nucleus gives most of it, ESR may see separate lines. In, Ga and Zn count as bonded to O within 2.65, 2.35 and 2.5 Å, and to H within 2.45, 2.2 and 2.25, and H to O within 1.3.", "film's_making": "The film is modelled by 8 cubic, periodic and stoichiometric cells of 168 atoms, with no surface and no hydrogen of their own. A learned potential cooled each from a melt, at 270 K/ps from 1,900 to 700 K, at no pressure. r²SCAN relaxed the cells to zero pressure, though a cube keeps a shear stress of about 1 GPa, and aged them: it put a vacancy (neutral, and +2) or a proton at each O, or a hydride beside each metal atom, relaxed, undid that and relaxed again, and kept any form that was over 0.04 eV lower with no O–O or metal–metal bond. A wider search can still find lower ones. A sputtered or ALD film isn't made so, and its structure may differ.", "known_errors": "Such a form is almost never the stable one, and many sites have none. Of about 2,100, 99% lay over the mean of the two neighbouring charges in HSE06, and a neutral H atom by 1.7 to 3.2 eV. In eight small radicals in r²SCAN, each element's largest principal values were on average within 3% of those of PySCF with all electrons. In another, whose spin lies in a p orbital of O, r²SCAN's isotropic part there was 50% too large, and HSE06's 4%. At a Zn with spin in its d shell, the core's term that is left out can exceed the isotropic coupling. In six defects' cells in r²SCAN, four k-points moved the largest isotropic coupling by at most 3%, though in three the gap closed, so a larger cell, which wasn't tried, might not hold the electron so. LAK's and HSE06's values are at r²SCAN's structure, and would differ at their own. No second code has repeated a film.", "lab_check": "Against the largest principal values at ten nuclei, of interstitial Zn in ZnSe, H in CaF₂, muonium in MgO and the radicals ZnH, GaO and InO, HSE06's median miss was 5%, with eight within 30%, which passes our bars of 15% and three quarters. r²SCAN's was 5%, and LAK's 6%. But the only Ga and In among them, in GaO and InO, were 46 and 68% too small in HSE06, 30 and 44% in r²SCAN, and 10 and 12% in LAK. We found no measured coupling of a vacancy, or in a film.", "series": "Hyperfine couplings: single H atoms in oxygen vacancies in amorphous InGaZnO₄ (cooled at 270 K/ps)", "cell": {"name": "cell 8, site 125", "atoms_with_no_defect": "In24 Ga24 Zn24 O96", "side_Å": 12.96, "film's_density_g/cm³": 5.75}, "charge": "0", "hydrogen_is": "H on metal", "metals_about_the_vacant_site_in_the_perfect_film": "InZn3", "atoms_within_4_Å_of_the_defect_or_described_below,_by_their_numbers_in_this_cell,_xyz_in_Å": "the vacant site: 0.44 -0.11 -0.23; H 167: 0.00 0.00 0.00; Zn 68: -0.65 1.28 0.83; Zn 52: -1.28 -0.89 -0.65; Zn 70: 1.94 0.93 -1.58; In 20: 2.59 -0.75 0.92; O 160: 2.82 -0.76 -1.12; O 84: 0.19 1.94 -1.97; O 158: -0.98 0.41 2.60; O 142: -0.74 -2.44 -1.53; O 123: -2.50 0.53 -1.60; O 134: -2.63 -1.40 0.66; O 164: 0.00 3.06 0.91; O 163: 2.23 2.60 -0.66; O 94: -2.71 1.59 0.99; Ga 27: -2.09 -1.09 2.36; O 101: 2.29 -2.68 1.37; Ga 37: -1.32 1.58 -3.00; Ga 45: 0.55 3.52 -0.80; Ga 32: 0.44 0.59 3.75; O 72: 2.55 0.73 -3.41; O 78: -1.04 -2.47 2.88; O 147: 1.59 1.87 3.14; In 7: 3.62 1.42 2.84; In 18: 1.88 -4.69 1.05; O 109: 4.63 -0.02 1.43", "about_this_form": ["This form is a minimum in r²SCAN, but not in HSE06. Relaxing it in HSE06 in our DFT code led to another structure, with a move of 1.0 Å and a formation energy about 0.1 eV lower. All values here, HSE06's included, are at r²SCAN's structure."], "electrons": "one more than O²⁻, OH⁻, H⁻ and H₂ need", "spin's_spread": {"r²SCAN": 0.033, "LAK": 0.032, "HSE06": 0.028}, "atom_with_the_most_spin_in_its_sphere": {"r²SCAN": "In 20", "LAK": "In 20", "HSE06": "In 20"}, "nuclei,_which_are_any_H_and_the_atoms_with_the_most_spin_or_contact_density": [{"nucleus": "¹H of atom 167", "neighbours_(and_how_many_O_each_metal_has)": "Zn at 1.66 Å (3 O), Zn at 1.69 Å (3 O); nearest O at 2.78 and 2.81 Å", "spin_in_s,_p_and_d": {"r²SCAN": "0.007 0.001 0.000", "LAK": "0.007 0.001 0.000", "HSE06": "0.006 0.001 0.000"}, "isotropic_coupling_MHz": {"r²SCAN": 27.8, "LAK": 29.9, "HSE06": 23.1}, "principal_values_MHz": {"r²SCAN": [24.7, 25.1, 33.6], "LAK": [26.8, 27.2, 35.7], "HSE06": [19.7, 20.1, 29.4]}}, {"nucleus": "¹¹⁵In of atom 20", "neighbours": "O at 2.00, 2.05 and 2.23 Å; nearest metal In at 3.07 Å", "from_the_defect_Å": 2.52, "in_the_perfect_film": "O at 2.06, 2.07, 2.16, 2.17, 2.50 and 2.52 Å; nearest metal Zn at 3.00 Å", "moved_from_there_Å": 2.33, "spin_in_s,_p_and_d": {"r²SCAN": "0.168 0.103 -0.003", "LAK": "0.178 0.109 -0.008", "HSE06": "0.192 0.100 0.001"}, "isotropic_coupling_MHz": {"r²SCAN": 5340, "LAK": 5618, "HSE06": 5482}, "principal_values_MHz": {"r²SCAN": [5234, 5240, 5545], "LAK": [5505, 5511, 5838], "HSE06": [5372, 5377, 5696]}}, {"nucleus": "¹⁷O of atom 109", "neighbours_(and_how_many_O_each_metal_has)": "Ga at 1.85 Å (4 O), Zn at 2.23 Å (5 O), In at 2.23 Å (3 O), In at 2.25 Å (5 O)", "from_the_defect_Å": 4.51, "in_the_perfect_film": "Ga at 1.80 Å (4 O), Zn at 2.03 Å (5 O), In at 2.10 Å (5 O)", "moved_from_there_Å": 0.21, "spin_in_s,_p_and_d": {"r²SCAN": "0.011 0.075 0.000", "LAK": "0.011 0.076 0.000", "HSE06": "0.012 0.074 0.000"}, "isotropic_coupling_MHz": {"r²SCAN": -101, "LAK": -101, "HSE06": -108}, "principal_values_MHz": {"r²SCAN": [-87, -87, -130], "LAK": [-88, -88, -128], "HSE06": [-92, -93, -137]}}, {"nucleus": "¹⁷O of atom 101", "neighbours_(and_how_many_O_each_metal_has)": "Zn at 1.90 Å (4 O), In at 2.00 Å (3 O), In at 2.07 Å (5 O)", "from_the_defect_Å": 3.54, "in_the_perfect_film": "Zn at 1.88 Å (4 O), In at 2.07 Å (6 O), In at 2.07 Å (5 O)", "moved_from_there_Å": 0.33, "spin_in_s,_p_and_d": {"r²SCAN": "0.006 0.057 0.000", "LAK": "0.006 0.060 0.000", "HSE06": "0.006 0.055 0.000"}, "isotropic_coupling_MHz": {"r²SCAN": -51.8, "LAK": -52.9, "HSE06": -53.3}, "principal_values_MHz": {"r²SCAN": [-39.7, -40.7, -74.9], "LAK": [-41.5, -42.1, -75.2], "HSE06": [-41.2, -42.3, -76.3]}}, {"nucleus": "¹¹⁵In of atom 7", "neighbours": "O at 2.05, 2.10, 2.21, 2.25 and 2.26 Å; nearest metal Ga at 3.01 Å", "from_the_defect_Å": 4.67, "in_the_perfect_film": "O at 2.07, 2.10, 2.12, 2.23 and 2.31 Å; nearest metal Ga at 3.02 Å", "moved_from_there_Å": 0.12, "spin_in_s,_p_and_d": {"r²SCAN": "0.008 0.006 0.004", "LAK": "0.006 0.005 0.004", "HSE06": "0.010 0.007 0.004"}, "isotropic_coupling_MHz": {"r²SCAN": 240, "LAK": 172, "HSE06": 265}, "principal_values_MHz": {"r²SCAN": [227, 230, 263], "LAK": [159, 162, 196], "HSE06": [251, 254, 290]}}, {"nucleus": "¹¹⁵In of atom 18", "neighbours": "O at 2.07, 2.08, 2.10, 2.20 and 2.26 Å; nearest metal Zn at 2.91 Å", "from_the_defect_Å": 4.96, "in_the_perfect_film": "O at 2.07, 2.07, 2.10, 2.21 and 2.34 Å; nearest metal Zn at 2.90 Å", "moved_from_there_Å": 0.16, "spin_in_s,_p_and_d": {"r²SCAN": "0.003 0.005 0.002", "LAK": "0.003 0.006 0.002", "HSE06": "0.004 0.005 0.002"}, "isotropic_coupling_MHz": {"r²SCAN": 100, "LAK": 88, "HSE06": 97}, "principal_values_MHz": {"r²SCAN": [93, 94, 113], "LAK": [81, 82, 102], "HSE06": [90, 91, 111]}}, {"nucleus": "⁶⁷Zn of atom 52", "neighbours": "O at 1.86, 1.95 and 2.10 Å; H at 1.69 Å; nearest metal Zn at 2.70 Å", "from_the_defect_Å": 1.69, "in_the_perfect_film": "O at 1.93, 1.95, 2.00 and 2.01 Å; nearest metal Ga at 2.97 Å", "moved_from_there_Å": 0.2, "spin_in_s,_p_and_d": {"r²SCAN": "0.003 0.005 0.002", "LAK": "0.004 0.005 0.002", "HSE06": "0.003 0.004 0.001"}, "isotropic_coupling_MHz": {"r²SCAN": 15.5, "LAK": 15.9, "HSE06": 14.5}, "principal_values_MHz": {"r²SCAN": [14.3, 14.6, 17.6], "LAK": [14.6, 14.9, 18.2], "HSE06": [13.5, 13.7, 16.4]}}], "ESR_pattern's_standard_deviation_mT": {"whole": {"r²SCAN": 548.8, "LAK": 577.0, "HSE06": 563.4}, "without_the_nucleus_that_adds_most": {"r²SCAN": 26.9, "LAK": 20.1, "HSE06": 29.2}}, "run_times": ["r²SCAN single point with spin, and hyperfine couplings, in VASP (168 atoms): 2,366 s on 16 vCPUs (AMD EPYC).", "LAK single point with spin, and hyperfine couplings, in VASP (168 atoms): 2,282 s on 16 vCPUs (AMD EPYC).", "HSE06 single point with spin, and hyperfine couplings, in VASP (168 atoms): 3,350 s on 32 vCPUs (AMD EPYC)."]}